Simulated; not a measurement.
{"formula": "BaInAlTe4", "space_group": "P4/nbm", "property": "lattice thermal conductivity", "of": {"temperature_K": 600}, "method": {"name": "the phonons' Boltzmann equation with three-phonon, four-phonon and isotope scattering, and wave-like tunnelling between branches, on forces from r²SCAN+rVV10", "program": "The DFT code, phono3py 4.13 and FourPhonon 1.3, with our own scripts for the force constants", "known_error": "In our test of r²SCAN near 300 K on 44 crystals that are bonded in three dimensions, it lay typically 13% above single crystals' measured values and 50% above polycrystals', and one in ten was off by a factor of 2."}, "notes": ["The crystal is taken as perfectly ordered, and any mixing of its elements on one kind of site, as in a solid solution, would usually lower the conductivity, and greatly if their masses differ widely.", "The conductivity is a mean over directions, for the perfect lattice as it is at 0 K, whether or not that survives to this temperature.", "The force constants were fitted to the forces in 72 randomly displaced supercells, with Born charges found by perturbation theory with r²SCAN.", "The strongest bonds set the cubic forces' share, which says little of a loosely held atom.", "The carriers' medians are weighted by the heat that each mode carries, and that of the free path needn't be the product of the other two. These medians follow whichever modes still carry the heat, so more scattering can raise them.", "Branches are counted from the lowest at each wavevector.", "The phonons' mesh has 729 wavevectors, and a listed mode's share of the heat is that of all its equivalent wavevectors together. The modes nearest Γ also stand for the longer waves that the mesh misses, so their shares, and those of the lowest frequencies, depend on the mesh.", "Tunnelling between branches is in the conductivity, and is left out of the shares of the heat and of the medians.", "Wavevectors q are in the reciprocal axes of the conventional cell.", "The values leave out spin–orbit coupling.", "The remaining notes are on the crystal's structure and ground state.", "The gap in r²SCAN+rVV10 is typically 20 to 30% too narrow, by our tests.", "With spin–orbit coupling a gap in r²SCAN+rVV10 is usually too narrow, so it needn't be nearer the real one than the gap without."], "caution": "Some of these results are doubtful; see the notes after them.", "values": {"conductivity_W_per_m_K": 0.87, "conductivity_by_axis_W_per_m_K": {"a": 0.77, "b": 0.77, "c": 1.1}, "isotopically_pure_conductivity_W_per_m_K": 0.88, "conductivity_in_100_nm_grains_W_per_m_K": 0.69, "conductivity_by_axis_within_one_100_nm_grain_W_per_m_K": {"a": 0.62, "b": 0.62, "c": 0.83}, "frequency_below_which_heat_is_carried_in_100_nm_grains_cm-1": {"50%": 32, "90%": 77}, "percent_of_heat_by_the_lowest_three_branches_in_100_nm_grains": 55, "lattice_thermal_diffusivity_mm2_per_s": 0.79, "isochoric_heat_capacity_MJ_per_m3_K": 1.11, "heat_carriers": {"median_free_path_nm": 17, "median_speed_km_per_s": 1.5, "median_lifetime_ps": 10, "percent_of_heat_capacity_that_carries_half_the_heat": 1.3}, "frequency_below_which_heat_is_carried_cm-1": {"50%": 27, "90%": 69}, "percent_of_heat_by_frequency_cm-1": {"0 to 10": 8, "10 to 20": 24, "20 to 30": 24, "30 to 40": 15, "40 to 50": 8, "50 to 60": 6, "60 to 70": 5, "70 to 80": 3, "80 to 90": 2, "over 90": 4}, "percent_of_heat_by_branch": {"1": 19, "2": 24, "3": 20, "4": 9, "5": 4, "6": 2, "7 to 42": 22}, "modes_that_carry_the_most_heat": [{"branch": 3, "at": "q = (1/9, 0, 1/9)", "equivalent_wavevectors": 8, "frequency_cm-1": 20, "speed_km_per_s": 3.0, "lifetime_ps": 22, "percent_of_heat": 3.5}, {"branch": 2, "at": "q = (1/9, 0, 1/9)", "equivalent_wavevectors": 8, "frequency_cm-1": 12, "speed_km_per_s": 1.7, "lifetime_ps": 58, "percent_of_heat": 3.3}, {"branch": 3, "at": "q = (0, 0, 1/9)", "equivalent_wavevectors": 2, "frequency_cm-1": 18, "speed_km_per_s": 3.3, "lifetime_ps": 48, "percent_of_heat": 3.2}, {"branch": 3, "at": "q = (1/9, 0, 0)", "equivalent_wavevectors": 4, "frequency_cm-1": 12, "speed_km_per_s": 2.7, "lifetime_ps": 47, "percent_of_heat": 3.2}, {"branch": 1, "at": "q = (1/9, 0, 0)", "equivalent_wavevectors": 4, "frequency_cm-1": 7, "speed_km_per_s": 1.6, "lifetime_ps": 94, "percent_of_heat": 2.2}, {"branch": 3, "at": "q = (1/9, 1/9, 1/9)", "equivalent_wavevectors": 8, "frequency_cm-1": 23, "speed_km_per_s": 2.7, "lifetime_ps": 16, "percent_of_heat": 1.9}, {"branch": 2, "at": "q = (1/9, 1/9, 1/9)", "equivalent_wavevectors": 8, "frequency_cm-1": 14, "speed_km_per_s": 1.7, "lifetime_ps": 39, "percent_of_heat": 1.9}, {"branch": 1, "at": "q = (1/9, 0, 1/9)", "equivalent_wavevectors": 8, "frequency_cm-1": 11, "speed_km_per_s": 1.6, "lifetime_ps": 38, "percent_of_heat": 1.8}], "heat_capacity_weighted_anharmonic_linewidth_percent_of_frequency": 3.3, "cubic_forces_at_classical_thermal_displacements_percent_of_harmonic": 28, "four_phonon_percent_of_heat_carrying_phonons_scattering": 14, "tunnelling_percent_of_conductivity": 10}, "structure": {"origin_choice": 2, "cell": {"a": 8.606, "c": 7.01}, "sites": [["Ba", "2a", 0.25, 0.25, 0], ["In", "2d", 0.75, 0.25, 0.5], ["Al", "2c", 0.75, 0.25, 0], ["Te", "8m", 0.0786, 0.9214, 0.2345]], "relaxed_in": "r²SCAN+rVV10", "starting_structure": "a calculated one, made by putting other elements into a structure from the Materials Project or the Crystallography Open Database and relaxing it with the learned potential PET-OMat"}, "ground_state": {"method": "r²SCAN+rVV10", "program": "dft", "energy_above_hull_meV_per_atom": 3, "magnetic_order": "none"}, "notes_on_the_results": {"notes": ["The conductivity would be 20% higher without four-phonon scattering, and 1% lower in the relaxation-time approximation.", "Our own correction for the longest sound waves, which phono3py's mesh samples poorly, gives 10% of the conductivity.", "The grains' walls are taken to scatter every phonon. The conductivity in grains includes 0.09 W/(m K) of tunnelling, which was calculated again with the walls' scattering added to the modes' widths. The values by axis within one grain include tunnelling.", "Tunnelling isn't calculated again for the mean values without four-phonon scattering and with one isotope of each element, but is held at 0.09 W/(m K).", "By the fitted force constants, the lowest optical mode at Γ is 30 cm⁻¹, with 59% of its kinetic energy on Ba and 41% on Te; and the lowest mode of the waves that double the cell, at A, is 25 cm⁻¹, with 47% of its kinetic energy on Te, 31% on Ba and 21% on In. Under 40 cm⁻¹ the fit can be off by tens of cm⁻¹, and can hide a weak instability. A mode can be low because its atoms are heavy, so these shares needn't show which atom is held most loosely.", "A separate calculation of its harmonic spectrum, by frozen waves, found no imaginary mode at its own wavevectors."]}, "run_times": {"this_property": ["Drawing of randomly displaced supercells: 2 s on 4 vCPUs (AMD EPYC).", "r²SCAN+rVV10 single point, 76 runs: from 11 s (42 atoms, 4 k-points) to 53 s (70 atoms, 9 k-points) on 16 vCPUs (AMD EPYC), summing to 27 min.", "r²SCAN DFPT permittivity and Born charges with their ground state (14 atoms, 54 k-points, 128-point k-mesh for the density and further k-points of its own for the field's response): 1.7 min on 16 vCPUs (AMD EPYC).", "phono3py and FourPhonon, phonon Boltzmann transport with three-phonon scattering and randomly sampled four-phonon processes, after a fit of force constants to given forces (14 atoms, 729 three-phonon q-points): 4.3 min on 16 vCPUs (AMD EPYC).", "Together these used 8.8 vCPU-hours."]}}